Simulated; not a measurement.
{"formula": "WMoO6", "space_group": "Amm2", "property": "piezoelectric response", "method": {"name": "r²SCAN, from the Berry phases and stresses of strained cells, the Born charges and the vibrations at Γ, at 0 K", "program": "dft", "known_error": "In our tests of r²SCAN on three crystals like wurtzite, d₃₃ was 2 to 20% from the measured one, and a soft crystal's coefficients, or those whose electrons' and atoms' parts largely cancel, can be much further off."}, "notes": ["The coefficients are the independent ones of one domain, in Voigt's notation, with x along a and y in the plane of a and b. e is for a held strain, and d for a free crystal.", "The values leave out spin–orbit coupling.", "The remaining notes are on the crystal's structure and ground state.", "The gap in r²SCAN is typically 20 to 30% too narrow, by our tests."], "values": {"largest_longitudinal_e_C_per_m2": 0.56, "largest_longitudinal_d_pC_per_N": 5.2, "largest_shear_d_pC_per_N": 10.9, "size_of_hydrostatic_d_pC_per_N": 2.3, "largest_longitudinal_g_mV_m_per_N": 55.3, "largest_thickness_coupling_k2_percent": 2.0, "largest_shear_thickness_coupling_k2_percent": 4.7, "largest_clamped_film_e31f_C_per_m2": 0.43, "largest_harvesting_figure_GPa": 1.9, "e_C_per_m2": {"e15": -0.49, "e24": -0.45, "e31": 0.14, "e32": -0.3, "e33": -0.36}, "d_pC_per_N": {"d15": -7.6, "d24": -10.9, "d31": 1.3, "d32": -1.5, "d33": -2.0}, "elastic_constants_GPa": {"C11": 364, "C12": 102, "C13": 81.8, "C22": 170, "C23": 83.9, "C33": 167, "C44": 41.8, "C55": 65.0, "C66": 64.2}}, "structure": {"cell": {"a": 7.364, "b": 5.512, "c": 5.559}, "sites": [["W", "2a", 0, 0, 0], ["Mo", "2b", 0.5, 0, 0.1482], ["O", "4c", 0.2509, 0, 0.0694], ["O", "4d", 0, 0.2455, 0.7965], ["O", "4e", 0.5, 0.2444, 0.3425]], "relaxed_in": "r²SCAN", "starting_structure": "a calculated one from the Materials Project"}, "ground_state": {"method": "r²SCAN", "program": "dft", "energy_above_hull_meV_per_atom": 7, "magnetic_order": "none"}, "notes_on_the_results": {"notes": ["The longitudinal e is largest in size along (x, y, z) = (0.00, 0.73, 0.69), at −0.56 C/m². Of that, −0.04 comes from the electrons with the atoms held, and −0.52 from the atoms' shifts, to which the vibration at 720 cm⁻¹ (95% O, by kinetic energy) gives −0.80.", "A plate's most nearly longitudinal thickness vibration has a coupling k² of up to 2.0%, with the plate's normal along (x, y, z) = (0.00, 0.69, 0.72). Along it, the static permittivity with the cell held is 10.0, and the stiffness against stretching is 168 GPa. A shear thickness vibration's k² is up to 4.7%, with the normal along b.", "In a film that its substrate holds in the plane, the transverse coefficient e₃₁,f, which is the charge on its faces for a stretch in the plane, is up to 0.43 C/m² in size, with the film's normal along (x, y, z) = (0.28, 0.71, 0.64). The harvesting figure e₃₁,f²/ε is up to 1.9 GPa, with the normal along (x, y, z) = (0.00, 0.82, 0.57), where the film's relative permittivity is 10.8.", "In size, the largest longitudinal d is 5.2 pC/N, along (x, y, z) = (0.00, 0.78, 0.63). The largest voltage coefficient g of a plate with electrodes on its faces, which is d over the free crystal's permittivity, both along its normal, is 55.3 mV m/N, along (x, y, z) = (0.00, 0.74, 0.68). The largest shear coefficient of any cut is 10.9 pC/N in size, with the field along b, and the shear in a plane that contains the field. The hydrostatic coefficient, which is the polarisation that an equal pressure on all sides gives, is 2.3 pC/N in size. For a field along the polar axis, in whichever sense gives the larger result, the least of the three principal strain coefficients is −1.3 pC/N."]}, "run_times": {"this_property": ["r²SCAN DFPT Γ-point phonons, permittivity and Born charges with their ground state (8 atoms, 128 k-points, 128-point k-mesh for the field's response in a reduced basis): 2.1 min on 16 vCPUs (AMD EPYC).", "r²SCAN single point with Berry-phase polarisation, 7 runs (8 atoms, 405 k-points): 21 to 31 s each on 4 vCPUs (AMD EPYC), summing to 2.9 min.", "Together these used 46 vCPU-minutes."]}}